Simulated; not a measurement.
{"formula": "Mg2Cd3TeS4", "space_group": "I-4m2", "property": "point defect", "of": {"defect": "Li on Mg's site"}, "method": {"name": "DD-RSH-CAM supercell at one k-point, with the atoms held where r²SCAN+rVV10 left them after a search in PBEsol, and corrected for its size", "program": "VASP 6.6.1, with our DFT code for the band gap and the permittivities, and pydefect 0.10.1 for the correction", "known_error": "Four deep acceptors' levels were 0.4 to 1.2 eV deeper than measured."}, "notes": ["Charges from +1 to −1 were calculated, in a supercell of 90 atoms whose images lie 12.6 Å apart. There, at one mean-value k-point, away from Γ, VASP relaxed ten defect structures with PBEsol, and then, with r²SCAN+rVV10, the best at each charge that the defect held. A relaxation stops, often at its first step in the second functional, once it is predicted to gain under 4 meV more in the first or 8 meV in the second, and that gain is counted. One that runs out of steps may have up to 50 meV left. The size correction (after Kumagai and Oba) uses a static permittivity of 8.2 to 8.3 by axis.", "The remaining notes are on the crystal's structure and ground state.", "The gap in r²SCAN+rVV10 is typically 20 to 30% too narrow, by our tests."], "caution": "Some of these results are doubtful; see the notes after them.", "values": {"stable_charges": null, "transition_levels": null}, "structure": {"cell": {"a": 4.211, "c": 28.906}, "sites": [["Mg", "4e", 0, 0, 0.4066], ["Cd", "2a", 0, 0, 0], ["Cd", "4e", 0, 0, 0.1875], ["Te", "2c", 0, 0.5, 0.25], ["S", "4f", 0, 0.5, 0.0495], ["S", "4f", 0, 0.5, 0.6375]], "relaxed_in": "r²SCAN+rVV10", "starting_structure": "a calculated one, made by putting other elements into a structure from the Materials Project or the Crystallography Open Database and relaxing it with the learned potential PET-OMat"}, "ground_state": {"method": "r²SCAN+rVV10", "program": "our DFT code", "energy_above_hull_meV_per_atom": 51, "magnetic_order": "none"}, "notes_on_the_results": {"notes": ["VASP then ran DD-RSH-CAM on two of the defect's structures and on the perfect cell, with the atoms held. Those are the states that were stable in r²SCAN or might become so, and the hybrid hasn't tested any other charge. The valence-band top is the perfect cell's highest level, moved by r²SCAN's step from its k-point to the true top, and the gap of 2.3 eV is DD-RSH-CAM's by our DFT code. These values leave out spin–orbit coupling, which narrows the ground state's gap by 0.09 eV. DD-RSH-CAM's share of exact exchange falls from 100% at short range to 19% at long range, which is the inverse of the crystal's electronic permittivity, and is half way between at 0.4 Å.", "Its levels in DD-RSH-CAM aren't settled, since not every run finished soundly.", "Counting from the valence-band top, the study from r²SCAN+rVV10's energies, in HSE06's gap of 1.8 eV, has (0/−1) shallow, about 0.11 eV from the valence-band top by a hydrogen-like model.", "These further numbers aren't settled. DD-RSH-CAM has only a state at a charge of −1, and so no level."]}, "run_times": {"this_property": ["Our DFT code, r²SCAN DFPT permittivity and Born charges with their ground state (10 atoms, 128 k-points, further k-points of its own for the field's response): 3.4 min on 4 vCPUs (Intel Xeon Platinum 8488C).", "Our DFT code, RPA@r²SCAN dielectric matrix at one q-point with its ground state (10 atoms, 9 k-points, 1,069 empty bands, 150 eV screening cutoff): 57 s on 16 vCPUs (AMD EPYC).", "Our DFT code, DD-RSH-CAM single point (10 atoms, 81 k-points): 75 s on 16 vCPUs (AMD EPYC).", "Our DFT code, DD-RSH-CAM's screened stand-in single point with band energies (10 atoms, 81 k-points, bands at 1 k-point): 1.7 min on 16 vCPUs (AMD EPYC).", "Our DFT code, r²SCAN single point, 2 runs (10 atoms): 8 s (49 k-points) and 33 s (243 k-points) on 4 vCPUs (Intel Xeon).", "Our DFT code, r²SCAN single point with band energies, 2 runs (10 atoms, 49 k-points): 5 s (bands at 8 k-points) and 15 s (bands at 34 k-points) on 4 vCPUs (AMD EPYC).", "Our DFT code, HSE06 single point with band energies (10 atoms, 81 k-points, bands at 1 k-point): 97 s on 16 vCPUs (AMD EPYC).", "Our DFT code, r²SCAN single point with band energies (10 atoms, 81 k-points, bands at 4 k-points): 11 s on 4 vCPUs (AMD EPYC).", "Our DFT code, r²SCAN DFPT Γ-point phonons, permittivity and Born charges with their ground state (10 atoms, 81 k-points, 200-point k-mesh for the density and further k-points of its own for the field's response): 67 s on 16 vCPUs (AMD EPYC).", "pydefect, finite-size charge corrections, 11 runs: 2 to 3 s each on 4 vCPUs (AMD EPYC), summing to 27 s.", "Its runs, timed or not, include those on the perfect crystal, and the semilocal search for the defect's structures."]}}